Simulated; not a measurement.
{"formula": "Rb3LiCu2F9", "space_group": "P-3m1", "property": "relaxed structure and formation energy", "method": {"name": "r²SCAN", "program": "dft", "known_error": "On oxides and halides in our tests, it missed measured formation enthalpies by 0.07 eV per atom and volumes by 1% on average. Its competing phases and elements may have used any of our builds. Put on one zero, their energies agreed within 0.13 meV per atom in nine of ten, but about one magnetic run in fifty ended in another state."}, "notes": ["A learned potential took the relaxation's first steps, and DFT finished it. No distortion of lower symmetry was looked for, except any that an order of spins or orbitals brings, so the crystal may be unstable against one.", "The hull is built from a list of measured and predicted phases of these elements, in the same method. Most of those were relaxed by a learned potential and then loosely by DFT, which in a few left the potential's cell as it was.", "In our tests the cohesive energies of 22 transition metals missed by 0.4 eV per atom on average, and a compound carries its elements' errors in proportion.", "A label such as Rb1 counts that element's sites, in the structure's order.", "The formation energy is relative to bcc Rb, bcc Li, fcc Cu and F₂ molecules.", "Our list of phases has no other structure of this formula, so none was compared.", "Its gap is called direct or indirect in the zone of the magnetic cell, which is twice as large as the crystal's primitive cell and folds its bands.", "r²SCAN can choose the wrong magnetic order, or give one to a crystal that really has none."], "caution": "Some of these results are doubtful; see the notes after them.", "structure": {"cell": {"a": 5.735, "c": 7.049}, "sites": [["Rb", "1a", 0, 0, 0], ["Rb", "2d", "1/3", "2/3", 0.3441], ["Li", "1b", 0, 0, 0.5], ["Cu", "2d", "1/3", "2/3", 0.8354], ["F", "3e", 0.5, 0, 0], ["F", "6i", 0.1731, 0.8269, 0.6805]], "relaxed_in": "r²SCAN", "before_relaxation": {"source": "a calculated one from the Alexandria database", "space_group": "P-3m1", "cell": {"a": 5.847, "c": 7.177}, "sites": [["Rb", "1a", 0, 0, 0], ["Rb", "2d", "1/3", "2/3", 0.3411], ["Li", "1b", 0, 0, 0.5], ["Cu", "2d", "1/3", "2/3", 0.8327], ["F", "3e", 0.5, 0, 0], ["F", "6i", 0.1732, 0.8268, 0.6787]]}}, "values": {"formation_energy_eV_per_atom": -2.512, "energy_above_hull_meV_per_atom": 16, "cohesive_energy_eV_per_atom": 3.81, "band_gap_eV": 0.59, "gap_is_direct": false, "least_direct_gap_eV": 0.66, "density_g_per_cm3": 4.64, "volume_Å3_per_atom": 13.39, "magnetic_order": "antiferromagnetic", "kind_of_order_is_decided_in_this_method": true, "net_moment_μB_per_formula_unit": 0.0, "dimensions_of_bonding": 3, "is_polar": false, "nearest_neighbours_Å": {"Cu–F": 1.93, "Li–F": 2.14, "Rb–F": 2.83}, "neighbours": {"Rb1": "12 F (6 at 2.83 and 6 at 2.87 Å) [RbF₁₂ cuboctahedron]", "Rb2": "12 F (3 at 2.86, 6 at 2.87 and 3 at 2.94 Å) [RbF₁₂ cuboctahedron]", "Li": "6 F at 2.14 Å [LiF₆ octahedron]", "Cu": "6 F (3 at 1.93 and 3 at 2.02 Å) [CuF₆ octahedron]", "F1": "2 Cu at 2.02 Å (180° apart) and 4 Rb (2 at 2.87 and 2 at 2.94 Å)", "F2": "1 Cu at 1.93 Å, 1 Li at 2.14 Å and 4 Rb (1 at 2.83, 1 at 2.86 and 2 at 2.87 Å)"}, "shortest_distances_of_other_pairs_Å": {"Rb–Cu": 3.46, "Rb–Li": 3.49, "Rb–Rb": 3.97}, "lowest_mixture_of_other_formulas": [{"formula": "Rb4LiCu3F12", "space_group": "I4/mmm", "share_of_atoms": 0.667, "formation_energy_eV_per_atom": -2.498, "structure_is_by_analogy": true}, {"formula": "Rb2CuF5", "space_group": "P4/mmm", "share_of_atoms": 0.267, "formation_energy_eV_per_atom": -2.444, "structure_is_from": "Alexandria"}, {"formula": "LiF", "space_group": "Fm-3m", "share_of_atoms": 0.067, "formation_energy_eV_per_atom": -3.171, "structure_is_from": "the Materials Project"}], "energy_above_that_mixture_meV_per_atom": 16}, "notes_on_the_results": {"notes": ["Through its 6 F, Li shares corners with 6 Cu. Through its 6 F, Cu shares corners with 3 Li and 3 Cu (Cu–F–Cu 180°). That count leaves out Rb.", "In its magnetic order, a distortion strains the crystal by up to 0.9% and shifts atoms by up to 0.09 Å, which is averaged out in the structure that is given. Before that averaging, Cu has 6 F at 1.89 to 2.06 Å.", "Without a U, the gap in r²SCAN of a compound with moments on an open d shell can be several times too narrow."]}, "run_times": {"relaxation_and_ground_state": ["The learned potential PET-MAD, first guess at the structure, which DFT may not use (15 atoms): 12 s on 4 vCPUs (AMD EPYC).", "r²SCAN single point, 10 runs (15 atoms): from 5 s (100 k-points, light settings) to 14 s (72 k-points, spin-polarised, light settings) on 4 vCPUs (AMD EPYC), summing to 1.7 min.", "r²SCAN single point, 12 runs (spin-polarised): from 8 s (30 atoms, 50 k-points, light settings) to 30 s (30 atoms, 96 k-points) on 16 vCPUs, summing to 3.3 min.", "r²SCAN relaxation, 5 runs (spin-polarised): from 8 s (15 atoms, 243 k-points, 5 steps) to 27 s (30 atoms, 48 k-points, 6 steps) on 16 vCPUs (AMD EPYC), summing to 79 s.", "r²SCAN single point with band energies, 3 runs (30 atoms, 96 k-points, spin-polarised): from 16 s (bands at 10 k-points) to 72 s (bands at 118 k-points) on 16 vCPUs, summing to 2.0 min.", "Together these used 1.9 vCPU-hours."]}}